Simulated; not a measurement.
{"formula": "LaNi2Cu", "space_group": "R-3m", "property": "orbital make-up of the electronic states", "method": {"name": "r²SCAN, with Löwdin's projections of the states", "program": "our DFT code", "known_error": "In our tests on 61 crystals, our DFT code and VASP agreed within 0.05 eV on a centre and 1 point on a share nine times in ten, but another choice of orbitals often changes a share by 10 to 60% of itself, and typically moves a centre by 0.1 eV, or by 0.3 for an early metal's d and 0.7 for a metal's p."}, "notes": ["Our DFT code projects the states on free atoms' orbitals, made orthogonal by Löwdin's method, and our own script averages over energy, so counts and shares are approximate.", "A shell's centre is the mean energy of the middle 80% of its filled states, over all its element's atoms, and its marks are the means around their 10% and 90% points. Its count includes its share of the bonds, so a formally empty shell has one too.", "Energies are from the Fermi level, and states are counted down to −12 eV, or −17 for La 5d. A shell may have gaps between its marks, so its centre is a mean and needn't be a level. Weight in a distant band can pull a mark far out, and the centre too.", "Densities of states are of both spins, and are converged to about 5%, except beside narrow peaks and in dips. Those at the Fermi level are averaged over about 0.1 eV, so beside a steep edge they take in its tail.", "The rest of the states lies in shells that aren't named, such as most elements' outer s, or in no orbital, as between the atoms. Most metals' empty p shells aren't projected on, so their neighbours' counts and shares take in part of that weight.", "The d shell of La is wide enough to take in part of the neighbours' states, so its weight in the filled states and at the Fermi level can be too high.", "The f shell of La is empty in the free atom, so its count is mixed in from other states, and its weight in the filled states and at the Fermi level depends much on the projection."], "structure": {"cell": {"a": 5.097, "c": 24.833}, "sites": [["La", "3a", 0, 0, 0], ["La", "6c", 0, 0, 0.1361], ["Ni", "18h", 0.1657, 0.8343, 0.4142], ["Cu", "3b", 0, 0, 0.5], ["Cu", "6c", 0, 0, 0.3326]], "relaxed_in": "r²SCAN", "starting_structure": "a calculated one from the Alexandria database"}, "values": {"filled_shells": {"La 5d": {"electrons_per_atom": 2.6, "centre_eV": -2.8, "lower_mark_eV": -5.1, "upper_mark_eV": -0.6}, "La 4f": {"electrons_per_atom": 0.3, "centre_eV": -1.97, "lower_mark_eV": -3.8, "upper_mark_eV": -0.5}, "Ni 3d": {"electrons_per_atom": 8.9, "centre_eV": -1.77, "lower_mark_eV": -3.2, "upper_mark_eV": -0.8}, "Cu 3d": {"electrons_per_atom": 9.7, "centre_eV": -3.3, "lower_mark_eV": -4.1, "upper_mark_eV": -1.8}}, "states_at_the_fermi_level_per_eV_per_atom": 0.62, "mean_states_per_eV_per_atom_in_ranges_from_the_fermi_level": {"−1.5 to 0 eV": 1.45, "−0.3 to 0 eV": 0.67, "0 to 0.3 eV": 0.51, "0 to 1.5 eV": 0.67}, "shares_at_the_fermi_level_percent": {"Ni 3d": 39, "La 5d": 26, "Cu 3d": 5, "La 4f": 3, "the rest": 27}, "states_at_the_fermi_level_per_eV_per_atom_of_its_element": {"La 5d": 0.65, "La 4f": 0.078, "Ni 3d": 0.48, "Cu 3d": 0.13}}, "ground_state": {"method": "r²SCAN", "program": "our DFT code", "energy_above_hull_meV_per_atom": 14, "magnetic_order": "none"}, "notes_on_the_results": {"notes": ["Within 1.5 eV of the Fermi level the density of states, per eV and atom and averaged over about 0.1 eV, is highest (2.66) at the lower end of that range. Within 1.5 eV of the Fermi level it is lowest (0.49) at +0.20 eV."]}, "run_times": {"this_property": ["Our DFT code, r²SCAN single point with density of states (12 atoms, 8×8×8 k-mesh, 15×15×15 k-mesh for the density of states): 52 s on 16 vCPUs (AMD EPYC)."]}}